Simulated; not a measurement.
{"formula": "C7H5N3O2", "space_group": "P-1", "property": "Bader charges", "method": {"name": "r²SCAN+rVV10, with Bader's analysis of the density", "program": "our DFT code", "known_error": "In our tests on over 100 crystals, our DFT code's and VASP's mean charges of an element differed by 0.01 e in the median, and by about 0.3 e at most, in perchlorates, where our DFT code's match a calculation with all the electrons."}, "notes": ["Sites are numbered by element in the order of the structure's list, and are given only where an element's atoms differ by 0.05 e or more.", "A Bader charge is not an oxidation state: in a salt it's usually smaller, and in an alloy it also counts how the atoms share the space.", "Our own script averages the atoms' charges, and gives any maximum of the density on a bond between two like atoms of a non-metal or metalloid to those atoms.", "The remaining notes are on the crystal's structure and ground state.", "In a crystal of molecules, the gap in r²SCAN+rVV10 was typically 35 to 45% narrower than by G₀W₀ in our tests."], "values": {"mean_charges_e": {"C": 0.28, "H": 0.21, "O": -1.24, "N": -0.17}, "charges_of_unlike_sites_e": {"C1": 0.0, "C2": -0.02, "C3": -0.02, "C4": 0.35, "C5": 0.0, "C6": 0.01, "C7": 1.65, "H1": 0.09, "H2": 0.08, "H3": 0.1, "H4": 0.66, "H5": 0.09, "N1": 0.09, "N2": -0.17, "N3": -0.44}, "mean_basin_volumes_Å3": {"C": 9.4, "H": 5.3, "O": 16.3, "N": 14.2}}, "structure": {"cell": {"a": 3.624, "b": 6.349, "c": 15.094, "alpha": 80.64, "beta": 83.38, "gamma": 83.84}, "sites": [["C", "2i", 0.1135, 0.4406, 0.2839], ["C", "2i", 0.1814, 0.5336, 0.1946], ["C", "2i", 0.18, 0.547, 0.353], ["C", "2i", 0.3169, 0.7356, 0.1744], ["C", "2i", 0.3163, 0.7484, 0.3322], ["C", "2i", 0.3856, 0.8441, 0.2428], ["C", "2i", 0.3944, 0.8624, 0.4048], ["H", "2i", 0.005, 0.2849, 0.2996], ["H", "2i", 0.1283, 0.4503, 0.1409], ["H", "2i", 0.1283, 0.4743, 0.4227], ["H", "2i", 0.3565, 0.8547, 0.5334], ["H", "2i", 0.4938, 0.9998, 0.2268], ["O", "2i", 0.284, 0.7718, 0.4868], ["O", "2i", 0.4474, 0.9706, 0.6109], ["N", "2i", 0.2169, 0.7065, 0.9607], ["N", "2i", 0.2956, 0.7605, 0.0234], ["N", "2i", 0.397, 0.8388, 0.0847]], "relaxed_in": "r²SCAN+rVV10", "starting_structure": "a measured one from the Crystallography Open Database"}, "ground_state": {"method": "r²SCAN+rVV10", "program": "our DFT code", "energy_above_hull_meV_per_atom": 315, "magnetic_order": "none"}, "notes_on_the_results": {"notes": ["The remaining notes are on the crystal's structure and ground state.", "Its volume ends 7% smaller than in the measured structure from which it began. The calculation leaves out thermal and zero-point expansion."]}, "run_times": {"this_property": ["Our DFT code, r²SCAN+rVV10 single point with Bader charges (34 atoms, 120 k-points): 21 s on 16 vCPUs (Intel Xeon)."]}}